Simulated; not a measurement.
{"formula": "Al11O15N", "space_group": "P1", "property": "doping limits", "method": {"name": "r²SCAN supercells of the charged native defects, at one k-point, corrected for their size, and set against HSE06's band edges", "program": "VASP 6.6.1, with our DFT code for the band edges and the permittivity, and pydefect 0.10.1 for the correction", "known_error": "Where two crystals' limits differed by 0.75 eV or more, the one with the lower value had reached the higher measured carrier density in 26 of 26 p-type pairs, mostly against three oxides, and 36 of 47 n-type ones, and in wide gaps the limits can be too hopeful by 0.7 eV or more."}, "notes": ["The limits are from vacancies of Al, O and N; interstitial Al, O and N; the antisites O on N, O on Al, N on Al, Al on O, Al on N and N on O. Of the sites of Al and O, only three each were calculated. Net charges are in brackets, with any spin. With its electrons paired, each is taken at its usual charges, or, if it has none, at growing charges of both signs, up to one that is too great for it, and beyond 4 only as far as its ions' full charges lead. Unpaired electrons are tried where one of those states has a level for them. A listed state needn't be the defect's stable one anywhere in the gap, and at a high charge may include carriers that the host traps beside it. The supercell has 108 atoms, and its images lie 11.1 Å apart. There, at one mean-value k-point, away from Γ, VASP relaxed 178 defect structures with PBEsol, and then, with r²SCAN, each defect's best at each charge that it held. A relaxation stops, often at its first step in the second functional, once it is predicted to gain under 4 meV more in the first or 8 meV in the second, and that gain is counted. One that runs out of steps may have up to 50 meV left. The size correction (after Kumagai and Oba) uses a static permittivity of 8.5 to 9.1 by axis.", "A limit is the Fermi level at which the first of these native defects costs nothing, and says nothing of whether a dopant dissolves or is shallow.", "But for a few atoms, the crystal's cell is nearly 2 copies of a smaller one. The smaller cell's bands and phonon branches are folded into this one's zone, so a gap may be direct, or a state or mode lie at Γ, only by that folding.", "The remaining notes are on the crystal's structure and ground state.", "The gap in r²SCAN is typically 20 to 30% too narrow, by our tests."], "caution": "Some of these results are doubtful; see the notes after them.", "structure": {"cell": {"a": 5.58, "b": 5.642, "c": 7.872, "alpha": 89.85, "beta": 88.84, "gamma": 89.77}, "sites": [["Al", "1a", 0, 0, 0], ["Al", "1a", 0.0009, 0.4875, 0.0002], ["Al", "1a", 0.0145, 0.2455, 0.6168], ["Al", "1a", 0.0311, 0.7396, 0.3555], ["Al", "1a", 0.2668, 0.2421, 0.2382], ["Al", "1a", 0.2721, 0.7498, 0.7372], ["Al", "1a", 0.5007, 0.745, 0.1191], ["Al", "1a", 0.5196, 0.236, 0.8568], ["Al", "1a", 0.5343, 0.002, 0.4844], ["Al", "1a", 0.5328, 0.4884, 0.4743], ["Al", "1a", 0.7596, 0.7499, 0.738], ["O", "1a", 0.0163, 0.9745, 0.7453], ["O", "1a", 0.0171, 0.5157, 0.7461], ["O", "1a", 0.035, 0.4869, 0.2278], ["O", "1a", 0.0365, 0.9951, 0.2283], ["O", "1a", 0.242, 0.7405, 0.978], ["O", "1a", 0.2484, 0.2436, 0.9927], ["O", "1a", 0.2812, 0.2465, 0.4818], ["O", "1a", 0.283, 0.7342, 0.4968], ["O", "1a", 0.497, 0.4889, 0.245], ["O", "1a", 0.4975, 0.9958, 0.2508], ["O", "1a", 0.5161, 0.5079, 0.7297], ["O", "1a", 0.7531, 0.2488, 0.4987], ["O", "1a", 0.7619, 0.7383, 0.4896], ["O", "1a", 0.7754, 0.7425, 0.9853], ["O", "1a", 0.7877, 0.2458, 0.972], ["N", "1a", 0.5149, 0.9737, 0.727]], "relaxed_in": "r²SCAN", "starting_structure": "a calculated one from the Materials Project"}, "values": {"host_band_gap_eV": 5.96, "p_type_limit_above_valence_band_eV": 3.21, "n_type_limit_below_conduction_band_eV": 1.54, "growth_for_these_limits": "the best for each doping"}, "ground_state": {"method": "r²SCAN", "program": "our DFT code", "energy_above_hull_meV_per_atom": 53, "magnetic_order": "none"}, "notes_on_the_results": {"notes": ["Aligned by the mean electrostatic potential, HSE06's valence-band top lies 0.82 eV below r²SCAN's, and its conduction-band bottom 0.07 eV above r²SCAN's, whose gap is 5.06 eV with the supercell's settings. The chemical potentials are bounded by the crystal's competing phases, calculated in our DFT code with r²SCAN at 0 K, and by N₂ and O₂ at 1000 K and 1 bar, with free energies from CODATA and the NIST-JANAF tables. Any lower form of its own formula is ignored. These energies put the crystal 53 meV per atom above its competing phases of other formulas, so it is taken as level with them, which narrows the chemical potentials' range or fixes them. No growth is in equilibrium with so unstable a crystal. Its own atoms' chemical potentials are on average 0.05 eV higher than those that are used, and one element's may be many times that, which could shift a limit either way.", "p-type limit: 3.21 eV, counted from the valence-band top into the gap. With the Fermi level there, O on N (+) costs nothing. This is with chemical potentials, counted from the elements at 0 K, of −2.23 eV for Al, −4.03 eV for O and −1.03 eV for N, in equilibrium with N₂ gas at 1000 K and 1 bar, solid AlN from the Materials Project and solid Al₂O₃ from the Materials Project.", "In that growth, with the Fermi level at the valence-band top, the formation energies, in the order in which the donors would pin it, are −3.21 eV for O on N (+), −8.47 eV for interstitial Al (3+), −8.95 eV for Al on N (5+, spin 1/2), −5.18 eV for Al on O (3+), −6.11 eV for Al on O (4+, spin 1/2), −8.70 eV for Al on N (6+), −6.85 eV for Al on O (5+), −5.32 eV for Al on N (4+), −2.58 eV for the O vacancy (2+), −3.30 eV for the N vacancy (3+), −1.60 eV for the N vacancy (2+, spin 1/2), −1.39 eV for Al on N (3+, spin 1/2), −0.77 eV for Al on O (2+, spin 1/2), −0.08 eV for the O vacancy (+, spin 1/2), 0.12 eV for the N vacancy (+), 1.12 eV for interstitial N (3+), 1.76 eV for interstitial N (2+, spin 1/2), 2.72 eV for Al on N (2+), 6.08 eV for N on Al (2+), 3.86 eV for interstitial N (+), 4.26 eV for Al on O (+), 6.66 eV for N on Al (+, spin 1/2), 7.22 eV for Al on N (+, spin 1/2) and 9.81 eV for O on Al (+). Where a defect costs more at a greater charge, by these energies it never takes that charge with the Fermi level in the gap. O on N (+) has 4 Al at 1.83 to 2.02 Å, where N had 4 Al at 1.80 to 1.92 Å.", "n-type limit: 1.54 eV, counted from the conduction-band bottom into the gap. With the Fermi level there, N on O (−) costs nothing. This is with chemical potentials, counted from the elements at 0 K, of 0.00 eV for Al, −5.51 eV for O and −3.26 eV for N, in equilibrium with elemental Al, solid AlN from the Materials Project and solid Al₂O₃ from the Materials Project.", "In that growth, with the Fermi level at the conduction-band bottom, the formation energies, in the order in which the acceptors would pin it, are −1.54 eV for N on O (−), −0.51 eV for the Al vacancy (3−), 2.56 eV for O on Al (5−), 1.26 eV for the Al vacancy (2−, spin 1/2), 4.05 eV for N on Al (4−), 6.43 eV for N on Al (6−), 4.71 eV for O on Al (4−, spin 1/2), 3.78 eV for interstitial N (3−), 4.21 eV for the N vacancy (3−), 7.35 eV for N on Al (5−, spin 1/2), 3.30 eV for interstitial O (2−), 5.05 eV for O on Al (3−), 3.50 eV for the N vacancy (2−, spin 1/2), 5.54 eV for N on Al (3−, spin 1/2), 9.38 eV for Al on N (4−), 7.06 eV for Al on O (3−), 5.14 eV for interstitial N (2−, spin 1/2), 8.56 eV for Al on N (3−, spin 1/2), 3.11 eV for the N vacancy (−), 6.90 eV for Al on O (2−, spin 1/2), 7.05 eV for O on Al (2−, spin 1/2), 7.22 eV for N on Al (2−), 7.62 eV for Al on N (2−), 5.59 eV for Al on O (−), 5.80 eV for interstitial O (−, spin 1/2), 5.97 eV for interstitial N (−), 7.12 eV for Al on N (−, spin 1/2), 9.59 eV for N on Al (−, spin 1/2) and 10.66 eV for O on Al (−, spin 1). Where a defect costs more at a greater charge, by these energies it never takes that charge with the Fermi level in the gap. N on O (−) has 4 Al at 1.80 to 1.88 Å, where O had 4 Al at 1.84 to 1.95 Å.", "HSE06 often falls short in a gap this wide. DD-RSH-CAM, a hybrid whose exact exchange follows the crystal's screening in r²SCAN, puts the band edges 7.7 eV apart, by our DFT code and without spin–orbit coupling. In oxides that is often 0.5 eV or more too wide. With its edges in place of HSE06's, the same defects would give a p-type limit of 4.49 eV and an n-type limit of 2.05 eV. In our tests on four oxides and nitrides, published n-type limits lay within about 0.2 eV of DD-RSH-CAM's, and three p-type ones between the two hybrids'.", "O on Al (3+), O on Al (2+), N on Al (4+) and N on Al (3+) are left out, since each doesn't hold that charge here, and takes electrons from the valence band or from distant atoms. Whether a defect holds a charge was tested only in PBEsol or r²SCAN, so a state that is left out might be held with the Fermi level between r²SCAN's band edge and HSE06's."]}, "run_times": {"this_property": ["Our DFT code, r²SCAN single point (27 atoms, 36 k-points): 31 s on 4 vCPUs (Intel Xeon Platinum 8375C).", "Our DFT code, HSE06 single point with band energies (27 atoms, 24 k-points, bands at 1 k-point): 1.7 min on 16 vCPUs (AMD EPYC).", "Our DFT code, r²SCAN single point with band energies (27 atoms, 72 k-points, bands at 4 k-points): 13 s on 16 vCPUs (AMD EPYC).", "Our DFT code, r²SCAN DFPT Γ-point phonons, permittivity and Born charges with their ground state (27 atoms, 36 k-points, further k-points of its own for the field's response): 62 s on 16 vCPUs (AMD EPYC).", "pydefect, finite-size charge corrections, 232 runs: 2 to 4 s each on 4 vCPUs, summing to 7.8 min.", "Our DFT code, r²SCAN DFPT permittivity and Born charges with their ground state (27 atoms, 36 k-points, further k-points of its own for the field's response): 20 s on 16 vCPUs (AMD EPYC).", "Our DFT code, RPA@r²SCAN dielectric matrix at one q-point with its ground state (27 atoms, 2 k-points, 1,034 empty bands, 150 eV screening cutoff): 26 s on 16 vCPUs (AMD EPYC).", "Our DFT code, DD-RSH-CAM single point (27 atoms, 24 k-points): 88 s on 16 vCPUs (AMD EPYC).", "Our DFT code, DD-RSH-CAM's screened stand-in single point with band energies (27 atoms, 24 k-points, bands at 1 k-point): 1.9 min on 16 vCPUs (AMD EPYC).", "Its runs, timed or not, include those on the perfect crystal, and any on an element, but not those behind its hull of competing phases."]}}